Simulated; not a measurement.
{"formula": "Li2NiGe3O8", "space_group": "P4_332", "property": "electronic permittivity and Born charges", "method": {"name": "HSE06 perturbation theory, with the ions held, on the structure from r²SCAN+U (U = 2.4 eV on Ni), in its magnetic order", "program": "dft", "known_error": "In our tests of HSE06 on 15 magnetic insulators, beside four in which it gave no value or didn't finish, the electronic permittivity was typically 6% from the measured one, and no crystal's mean error was much over 10%, except in two compounds of Eu, whose values were 20 and 51% too high."}, "notes": ["The indices and the reflectance, at normal incidence, hold well below the gap and above the vibrations, and the polarisability is by Clausius and Mossotti's relation.", "Tensors have x along a and y in the plane of a and b, and a Born tensor is that of the atom at its site's listed position, with a row for each direction of the field. An element's sites are numbered in the structure's order.", "The structure's stability wasn't tested in HSE06.", "The remaining notes are on the crystal's structure and ground state.", "In our tests on oxides of divalent Mn or Ni, the gap in r²SCAN with a U was mostly too narrow, by up to 1.8 eV.", "r²SCAN+U can choose the wrong magnetic order, or give one to a crystal that really has none."], "caution": "Some of these results are doubtful; see the notes after them.", "structure": {"cell": {"a": 8.189}, "sites": [["Li", "8c", 0.5034, 0.5034, 0.5034], ["Ni", "4a", 0.125, 0.125, 0.125], ["Ge", "12d", 0.125, 0.6222, 0.6278], ["O", "8c", 0.3659, 0.3659, 0.3659], ["O", "24e", 0.1, 0.8731, 0.1063]], "relaxed_in": "r²SCAN+U (U = 2.4 eV on Ni)", "starting_structure": "a measured one from the Crystallography Open Database"}, "values": {"electronic_permittivity": 3.33, "refractive_index": 1.82, "principal_refractive_indices": [1.824, 1.824, 1.824], "birefringence": 0.0, "reflectance_below_the_gap": 0.085, "electronic_polarisability_Å3_per_formula_unit": 14.3, "electronic_permittivity_tensor": [[3.33, 0, 0], [0, 3.33, 0], [0, 0, 3.33]], "born_charges_e": [{"site": "Li", "mean": 1.15, "tensor": [[1.15, -0.03, 0], [0, 1.15, -0.03], [-0.03, 0, 1.15]]}, {"site": "Ni", "mean": 1.82, "tensor": [[1.82, 0.51, 0.51], [0.51, 1.82, 0.51], [0.51, 0.51, 1.82]]}, {"site": "Ge", "mean": 3.62, "tensor": [[3.58, 0.62, 0.62], [0.7, 3.64, 0.8], [0.7, 0.8, 3.64]]}, {"site": "O1", "mean": -1.94, "tensor": [[-1.94, 0.15, 0.13], [0.13, -1.94, 0.15], [0.15, 0.13, -1.94]]}, {"site": "O2", "mean": -1.85, "tensor": [[-1.94, -0.08, 0.24], [0, -1.7, -0.04], [0.2, -0.06, -1.91]]}]}, "ground_state": {"method": "r²SCAN+U", "program": "dft", "energy_above_hull_meV_per_atom": 0, "magnetic_order": "ferromagnetic", "kind_of_order_is_decided_in_this_method": false}, "notes_on_the_results": {"notes": ["Those differ slightly, which adds to the error of any difference between the runs, and can by itself fail a check.", "The field's k-mesh was a little too coarse. So HSE06's response is corrected by half of the change that PBEsol+U shows from that mesh to a converged one, since HSE06's electronic permittivity changed by about that share in our tests. Uncorrected, the mean electronic permittivity is 3.30.", "The remaining notes are on the crystal's structure and ground state.", "The magnetic order is undecided, since the lowest states are too close to rank with confidence.", "The gap depends on the order: in r²SCAN+U and on the same k-points, another state, with opposed spins and no net moment, has a gap that is 0.05 eV wider."]}, "run_times": {"this_property": ["HSE06 single point (56 atoms, 4 k-points, spin-polarised): 22 s on 16 vCPUs (AMD EPYC).", "HSE06 DFPT permittivity and Born charges with their ground state (56 atoms, 4 k-points, spin-polarised): 7.1 min on 32 vCPUs (AMD EPYC).", "PBEsol+U single point (56 atoms, 3×3×3 k-mesh, spin-polarised): 37 s on 4 vCPUs (Intel Xeon).", "PBEsol+U single point (56 atoms, 5×5×5 k-mesh, spin-polarised): 20 s on 16 vCPUs (AMD EPYC).", "PBEsol+U single point with band energies, 2 runs (56 atoms, 5×5×5 k-mesh, spin-polarised): 28 s (bands at 15 k-points) and 36 s (bands at 26 k-points) on 16 vCPUs (AMD EPYC).", "PBEsol+U DFPT permittivity and Born charges with their ground state (56 atoms, 4 k-points, spin-polarised): 2.9 min on 16 vCPUs (Intel Xeon).", "PBEsol+U DFPT permittivity and Born charges with their ground state (56 atoms, 3×3×3 k-mesh, further k-points of its own for the field's response, spin-polarised): 70 s on 16 vCPUs (AMD EPYC).", "Together these used 5.4 vCPU-hours."]}}